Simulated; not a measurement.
{"formula": "Ni2InAl", "space_group": "P4/mmm", "property": "plasma frequency and Fermi velocity", "method": {"name": "r²SCAN", "program": "The DFT code and BoltzTraP2 26.3.1", "known_error": "In our tests on 28 metals, its plasma frequencies missed the measured ones by 13% in the median and were mostly too high, most of all in the magnets Fe and FeSn, at 1.7 and 2.6 times the measured."}, "notes": ["BoltzTraP2 interpolated the bands from 324 irreducible k-points. The sums over the Fermi surface are at 300 K, without spin–orbit coupling. The plasma frequency is Drude's, unscreened. All electrons are taken to have one mean free path λ, which isn't calculated. Correlations that make electrons heavier are left out."], "values": {"plasma_frequency_eV": 6.5, "rms_fermi_velocity_1e5_m_per_s": 7.11, "resistivity_times_mean_free_path_1e-16_ohm_m2": 8.51, "lowest_plasma_frequency_eV": 6.04, "highest_plasma_frequency_eV": 6.72, "resistivity_times_mean_free_path_along_best_axis_1e-16_ohm_m2": 7.9, "resistivity_times_mean_free_path_along_worst_axis_1e-16_ohm_m2": 10.1}, "structure": {"cell": {"a": 2.932, "c": 6.247}, "sites": [["Ni", "2g", 0, 0, 0.284], ["In", "1c", 0.5, 0.5, 0], ["Al", "1d", 0.5, 0.5, 0.5]], "relaxed_in": "r²SCAN", "starting_structure": "a calculated one from the Alexandria database"}, "ground_state": {"method": "r²SCAN", "program": "dft", "energy_above_hull_meV_per_atom": 67, "magnetic_order": "none"}, "notes_on_the_results": {"notes": ["The plasma frequency is 6.72 eV in the ab plane and 6.04 along c, with a root mean square of 6.50. On their own k-mesh, these sums have 0.43 states per eV and atom at the Fermi level.", "The resistivity times λ is 7.90 × 10⁻¹⁶ Ω m² in the ab plane and 10.1 along c, with a harmonic mean of 8.51."]}, "run_times": {"this_property": ["r²SCAN single point with band energies, 3 runs (4 atoms, 784 k-points): from 8 s (bands at 135 k-points) to 10 s (bands at 324 k-points) on 4 vCPUs (AMD EPYC), summing to 27 s.", "BoltzTraP2, band interpolation and Boltzmann transport, 2 runs (4 atoms, 4 bands): 9 s (135 irreducible k-points) and 11 s (324 irreducible k-points) on 4 vCPUs (AMD EPYC).", "Together these used 3.1 vCPU-minutes."]}}